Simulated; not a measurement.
{"property": "energy of a planar fault", "host": "Au", "host_structure": "fcc", "fault": "inclusion of four hexagonally stacked layers on (1 1 1)", "series": ["The inclusion of four hexagonally stacked layers on (1 1 1) in fcc crystals", "Planar faults in fcc Au"], "definition": "The energy is the excess over the perfect crystal, for each unit of the fault's area. The energy is the whole inclusion's, with both its faces.", "method": "r²SCAN, with plane waves and PAW, in a periodic cell of 13 atoms with no vacuum, and one fault in its 31 Å. The stacking defines the structure, so none was searched for. The atoms and the cell relaxed along the normal, keeping the threefold symmetry. The plane waves faded out smoothly about a cutoff of 420 eV, with Gaussian smearing of 0.2 eV, and energies are taken to zero width. It was relaxed on 21×21×2 k-points, and its energy is on 38×38×4. The DFT code's search for lower electronic states ran on each final structure, and included magnetic ones. PBEsol, RPBE and LDA repeated it as single points on r²SCAN's structures, at 330, 330 and 330 eV. The structures were scaled by 0.990 for PBEsol, 1.018 for RPBE and 0.981 for LDA, which brings the pure host to that functional's own volume. There is no spin–orbit coupling, and no vibration or temperature. Neighbours are listed out to 3.56 Å, or to 1.22 times the nearest one's distance if that is more.", "known_errors": "Against measured intrinsic faults in eight fcc metals, three of them from compilations, the median error was 7% (11 mJ/m²) in r²SCAN, 9% in PBEsol and 21% in RPBE. Other stackings weren't checked, nor any hcp metal but Co. Cells half as long again moved 14 faults' energies by 1.2 mJ/m² (0.5%) on average, and at most by 9 (2.5%). A metal's expansion is an estimate, corrected by the finer mesh's stress and a guessed stiffness, and can differ by 0.05 Å from its relaxed structure's.", "fault_energy_mJ_per_m2": {"r2SCAN": 64.0, "PBEsol": 70.2, "RPBE": 51.5, "LDA": 72.8}, "agreement": "The methods agree on the sign. They span 21.3, or 33% of their mean size.", "at_the_fault_r2SCAN": {"energy_for_each_cell_of_the_plane_meV": 29.4, "area_of_that_cell_ang2": 7.37, "on_the_coarser_mesh_mJ_per_m2": 58.4, "expansion_along_the_normal_ang": 0.08, "before_relaxing_mJ_per_m2": 73.2, "layers_by_cubic_or_hexagonal_stacking": "ccccchhhhcccc", "nearest_inequivalent_atoms": [{"element": "Au", "height_ang": -3.6, "stacking": "hexagonal", "neighbours_ang": "6 Au at 2.916, 3 Au at 2.926, 3 Au at 2.934", "bader_charge_e": 0.0}, {"element": "Au", "height_ang": -1.2, "stacking": "hexagonal", "neighbours_ang": "6 Au at 2.916, 6 Au at 2.934", "bader_charge_e": 0.0}]}, "perfect_crystal_r2SCAN": {"space_group": "Fm-3m (225)", "unstrained_cell_to_which_the_indices_refer": {"a_ang": 4.124, "b_ang": 4.124, "c_ang": 4.124, "alpha": 90.0, "beta": 90.0, "gamma": 90.0}, "bulk_modulus_at_fixed_shape_and_sites_GPa": 154, "atoms": [{"element": "Au", "neighbours_ang": "12 Au at 2.916", "bader_charge_e": 0.0}]}, "structure_r2SCAN": {"space_group": "P-3m1 (164)", "cell_ang": [[2.916, 0.0, 0.0], [1.458, 2.526, 0.0], [0.0, 0.0, 31.048]], "atoms_ang": ["Au 0.000 0.000 -0.042", "Au 2.916 1.684 2.339", "Au 1.458 0.842 4.721", "Au 0.000 0.000 7.103", "Au 2.916 1.684 9.485", "Au 1.458 0.842 11.878", "Au 2.916 1.684 14.281", "Au 1.458 0.842 16.683", "Au 2.916 1.684 19.086", "Au 1.458 0.842 21.479", "Au 0.000 0.000 23.861", "Au 2.916 1.684 26.243", "Au 1.458 0.842 28.624"]}, "run_times": ["r²SCAN relaxation of the perfect crystal, in the DFT code (1 atoms): 12 s on 8 vCPUs (AMD EPYC).", "r²SCAN relaxation of a fault, with single points of it and of the perfect crystal, in the DFT code (13 atoms): 322 s on 16 vCPUs (AMD EPYC).", "PBEsol search for the perfect crystal's volume, in the DFT code (1 atoms): 5 s on 8 vCPUs (AMD EPYC).", "PBEsol single points on r²SCAN's structures, in the DFT code (13 atoms): 460 s on 16 vCPUs (Intel Xeon).", "RPBE search for the perfect crystal's volume, in the DFT code (1 atoms): 5 s on 8 vCPUs (AMD EPYC).", "RPBE single points on r²SCAN's structures, in the DFT code (13 atoms): 334 s on 16 vCPUs (Intel Xeon).", "LDA search for the perfect crystal's volume, in the DFT code (1 atoms): 4 s on 8 vCPUs (AMD EPYC).", "LDA single points on r²SCAN's structures, in the DFT code (13 atoms): 289 s on 16 vCPUs (Intel Xeon)."]}